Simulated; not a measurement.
{"formula": "BAs", "crystal": "BAs", "space_group": "F-43m", "property": "how much a point defect lowers the lattice thermal conductivity", "of": {"defect": "Sn on B's site", "site": "4a (0, 0, 0)", "charge": 1, "unpaired_electrons": 0, "guest's_distance_from_that_site_in_r²SCAN_Å": 0.0, "masses_amu": {"Sn": 118.7, "B": 10.8}, "1e20_per_cm3_as_percent_of_the_atoms": 0.14}, "series": ["Defects on B's site in BAs, at a charge of +1, as scatterers of heat", "Sn on B's site in BAs, at each charge, as a scatterer of heat", "Sn on B's site in different crystals, at a charge of +1, as a scatterer of heat"], "method": {"programs": "VASP 6.6.1 for the forces, phono3py 4.13 for three-phonon scattering and the Boltzmann equation, FourPhonon 1.3 for four-phonon scattering, and our own scripts for the sum over the three lowest branches, isotope scattering (by Tamura's formula), relaxations, force constants and T-matrix", "steps": ["The defect's spin and starting structure were taken from a separate search of ours in VASP, among several structures. By that search's energies in r²SCAN, set against HSE06's band edges, this is its stable charge for Fermi levels from 0 to 1.78 eV above the valence-band top, in a gap of 1.83 eV.", "It was relaxed in r²SCAN in supercells of 64 and 216 sites, and from r²SCAN's structure in HSE06 and in PBEsol in 64, each at that method's own lattice constants, in a uniform background charge. Since one k-point can distort a defect in the small supercell, r²SCAN relaxed it there with 4 symmetric ones, and the force that one alone then leaves was taken out of the other two methods' relaxations. Its distances and stretching constants are given for the large supercell in r²SCAN, and for the small one in the other two.", "In each of those, force constants were calculated for the guest and its first neighbours, and for any far-moved or spin-bearing atoms and their neighbours, by moves of ±0.02 Å, with symmetry used for equivalent atoms. HSE06 and PBEsol take the change from the small supercell to the large one from r²SCAN. Further out, to about 9 Å, the change in the force constants comes from the defect's strain and the pure crystal's third-order constants.", "Each phonon's rate of scattering is the T-matrix's, which holds to all orders for one defect in an endless crystal (after Mingo and others, 2010). It's averaged over the defect's orientations, multiplied by the concentration, and added to the phonon's other rates. A rate that is given for a frequency is a weighted mean over the phonons within about 12% of it, each scaled to it as the fourth power (or within about 20% and as the square, for the pure crystal's). So near a sharp resonance it can be far from the rate at that very frequency. Mass and bonds interfere, so their separate parts don't add up to the whole. A resonance here is a frequency at which one scattering channel's phase shift rises through an odd multiple of π/2, where that channel scatters as strongly as it can. It may be sharp or very broad, and is counted only if the shift goes on by at least 0.1π before it falls back. The shifts are found with the crystal's spectrum smoothed over about 0.2% of its highest frequency, so a resonance that needs a sharper feature of that spectrum, such as a flat band's edge, isn't counted. In 200 tests on coarser grids of frequencies and wavevectors, 96% gave the same result within 3%. In the others the lowest resonance moved by up to 60%, or was found on only one grid.", "The pure crystal was relaxed in each method, at 0 K and with no thermal expansion. HSE06's was relaxed in r²SCAN with the hybrid's change in the forces and stress added, as found in a supercell of 64 atoms.", "Its harmonic force constants come from moving each atom by ±0.02 Å, in r²SCAN in a supercell of 216 atoms. HSE06's and PBEsol's are those, plus the method's own difference from r²SCAN in 64 atoms. Each supercell has one k-point, away from Γ, and a cutoff of 420 eV. The dipoles' long-range part has VASP's Born charges in PBEsol, and the electronic permittivity in r²SCAN from our DFT code.", "Its third- and fourth-order constants were fitted to the forces in small, randomly shaken supercells, in r²SCAN and in PBEsol. HSE06 has no fit of its own. It takes r²SCAN's, with the third order multiplied by 1.04, the ratio of the two methods' cubic forces in one shaken supercell.", "The conductivity is the lattice's alone, with three-phonon, four-phonon and natural isotope scattering, and is a mean over directions unless one is named. Relaxation times were summed over a mesh of 29,791 wavevectors, except in the three lowest branches, which our own script summed over 6,000 distinct ones that crowd towards Γ. There the three- and four-phonon rates are interpolated, with the three-phonon ones near Γ calculated on meshes two and four times as fine. For longer waves than were calculated, both are taken to fall as the square of the frequency. What the full solution of the Boltzmann equation adds to the relaxation times' result was taken from a mesh of 9,261 wavevectors, and the tunnelling between branches was added."], "known_error": "This method missed our pass mark against measurements at 300 K. For 11 impurities that give few free carriers, r²SCAN's added thermal resistivity is typically off by a factor of 1.6, either way, where the mark was 1.5. The worst three are off by 2.5 to 3, and the conductivity itself typically by 22%. Of 21 pairs of their samples that differ clearly, 15 are in the right order. A twelfth impurity gave no result. It's much worse for dopants that give free carriers. For five in Si, 3C-SiC and GaN, the measured added resistivity is typically four times r²SCAN's, and can be far more, probably because the carriers' own scattering is left out. So these values aren't those of a crystal with that many free carriers. The change in the force constants is cut off beyond the nearest atoms, in every method alike. Against r²SCAN's own forces for a frozen sound wave, on ten dopants, that put the bonds' part of the scattering off by about 10% in the middle of the acoustic band, and by a typical factor of 1.5 (2.7 at worst) at the lowest frequencies tested, either way. Against published calculations of 12 defects, r²SCAN's added resistivity is within 40% for nine. For three shallow dopants it's about two to four times smaller than theirs, which we haven't explained."}, "results": {"r²SCAN": {"mean_conductivity_at_300_K_without_free_carriers_W_per_m_K": {"pure": 1450, "1e17 per cm³": 1410, "1e18 per cm³": 1180, "1e19 per cm³": 523, "1e20 per cm³": 131, "1e21 per cm³": 36.8}, "defects_per_cm3_that_lower_it_by": {"a tenth": 4.7e+17, "half": 5.1e+18}, "with_1e20_defects_per_cm3": {"fall_at_300_K_percent": 91, "added_thermal_resistivity_at_300_K_m_K_per_kW": 6.9, "conductivity_at_300_K_with_part_of_the_scattering_W_per_m_K": {"the change of mass alone": 138, "the change of the bonds alone": 182}, "other_conductivities_W_per_m_K": {"at 200 K": {"pure": 2620, "with_defects": 166}, "at 400 K": {"pure": 882, "with_defects": 114}, "at 600 K": {"pure": 435, "with_defects": 92.4}, "with boundaries that limit free paths to 20 nm, at 300 K": {"pure": 24.7, "with_defects": 18.0}, "with boundaries that limit free paths to 100 nm, at 300 K": {"pure": 111, "with_defects": 45.4}, "with boundaries that limit free paths to 1000 nm, at 300 K": {"pure": 617, "with_defects": 83.2}}, "below_which_half_of_the_heat_is_carried_by_relaxation_times_at_300_K": {"frequency_THz": {"pure": 5.7}, "free_path_nm": {"pure": 870}}, "mean_scattering_rates_of_phonons_at_300_K_per_ns": {"1.5 THz": {"by_the_defects": 0.88, "by_their_mass_alone": 0.6, "by_their_bonds_alone": 0.14, "in_the_pure_crystal": 3.8}, "2 THz": {"by_the_defects": 4.7, "by_their_mass_alone": 2.5, "by_their_bonds_alone": 0.49, "in_the_pure_crystal": 7.9}, "3 THz": {"by_the_defects": 280, "by_their_mass_alone": 35, "by_their_bonds_alone": 4.2, "in_the_pure_crystal": 8.1}, "4 THz": {"by_the_defects": 69, "by_their_mass_alone": 130, "by_their_bonds_alone": 59, "in_the_pure_crystal": 4.7}, "6 THz": {"by_the_defects": 64, "by_their_mass_alone": 36, "by_their_bonds_alone": 59, "in_the_pure_crystal": 3.8}, "8 THz": {"by_the_defects": 44, "by_their_mass_alone": 50, "by_their_bonds_alone": 33, "in_the_pure_crystal": 9.2}}}, "lowest_resonance": {"frequency_THz": 3.1}, "the_guest's_neighbours": [{"to": "4 As", "distance_Å": 2.43, "stretching_constant_eV_per_Å2": 13.5}], "B's_neighbours_in_the_pure_crystal": [{"to": "4 As", "distance_Å": 2.07, "stretching_constant_eV_per_Å2": 8.2}], "principal_stiffnesses_against_moving_that_atom_alone_eV_per_Å2": {"Sn": [20.0, 20.0, 20.0], "B in the pure crystal": [16.8, 16.8, 16.8]}}, "HSE06": {"mean_conductivity_at_300_K_without_free_carriers_W_per_m_K": {"pure": 1620, "1e17 per cm³": 1580, "1e18 per cm³": 1300, "1e19 per cm³": 557, "1e20 per cm³": 138, "1e21 per cm³": 37.9}, "defects_per_cm3_that_lower_it_by": {"a tenth": 4.3e+17, "half": 4.7e+18}, "with_1e20_defects_per_cm3": {"fall_at_300_K_percent": 91, "added_thermal_resistivity_at_300_K_m_K_per_kW": 6.6, "conductivity_at_300_K_with_part_of_the_scattering_W_per_m_K": {"the change of mass alone": 147, "the change of the bonds alone": 192}, "other_conductivities_W_per_m_K": {"at 200 K": {"pure": 2810, "with_defects": 175}, "at 400 K": {"pure": 1010, "with_defects": 119}, "at 600 K": {"pure": 505, "with_defects": 97.9}, "with boundaries that limit free paths to 20 nm, at 300 K": {"pure": 25.3, "with_defects": 18.5}, "with boundaries that limit free paths to 100 nm, at 300 K": {"pure": 114, "with_defects": 46.9}, "with boundaries that limit free paths to 1000 nm, at 300 K": {"pure": 657, "with_defects": 86.6}}, "below_which_half_of_the_heat_is_carried_by_relaxation_times_at_300_K": {"frequency_THz": {"pure": 5.8}, "free_path_nm": {"pure": 960}}, "mean_scattering_rates_of_phonons_at_300_K_per_ns": {"1.5 THz": {"by_the_defects": 0.86, "by_their_mass_alone": 0.57, "by_their_bonds_alone": 0.14, "in_the_pure_crystal": 3.2}, "2 THz": {"by_the_defects": 4.6, "by_their_mass_alone": 2.3, "by_their_bonds_alone": 0.5, "in_the_pure_crystal": 6.8}, "3 THz": {"by_the_defects": 290, "by_their_mass_alone": 32, "by_their_bonds_alone": 4.2, "in_the_pure_crystal": 7.6}, "4 THz": {"by_the_defects": 67, "by_their_mass_alone": 130, "by_their_bonds_alone": 61, "in_the_pure_crystal": 4.7}, "6 THz": {"by_the_defects": 66, "by_their_mass_alone": 37, "by_their_bonds_alone": 62, "in_the_pure_crystal": 3.5}, "8 THz": {"by_the_defects": 43, "by_their_mass_alone": 45, "by_their_bonds_alone": 31, "in_the_pure_crystal": 8.4}}}, "lowest_resonance": {"frequency_THz": 3.1}, "the_guest's_neighbours": [{"to": "4 As", "distance_Å": 2.41, "stretching_constant_eV_per_Å2": 14.5}], "B's_neighbours_in_the_pure_crystal": [{"to": "4 As", "distance_Å": 2.06, "stretching_constant_eV_per_Å2": 8.9}], "principal_stiffnesses_against_moving_that_atom_alone_eV_per_Å2": {"Sn": [20.5, 20.5, 20.5], "B in the pure crystal": [17.8, 17.8, 17.8]}}, "PBEsol": {"mean_conductivity_at_300_K_without_free_carriers_W_per_m_K": {"pure": 1250, "1e17 per cm³": 1230, "1e18 per cm³": 1060, "1e19 per cm³": 518, "1e20 per cm³": 136, "1e21 per cm³": 37.0}, "defects_per_cm3_that_lower_it_by": {"a tenth": 6.1e+17, "half": 6.7e+18}, "with_1e20_defects_per_cm3": {"fall_at_300_K_percent": 89, "added_thermal_resistivity_at_300_K_m_K_per_kW": 6.6, "conductivity_at_300_K_with_part_of_the_scattering_W_per_m_K": {"the change of mass alone": 142, "the change of the bonds alone": 187}, "other_conductivities_W_per_m_K": {"at 200 K": {"pure": 2250, "with_defects": 172}, "at 400 K": {"pure": 770, "with_defects": 117}, "at 600 K": {"pure": 382, "with_defects": 94.0}, "with boundaries that limit free paths to 20 nm, at 300 K": {"pure": 24.3, "with_defects": 18.0}, "with boundaries that limit free paths to 100 nm, at 300 K": {"pure": 108, "with_defects": 46.3}, "with boundaries that limit free paths to 1000 nm, at 300 K": {"pure": 569, "with_defects": 86.0}}, "below_which_half_of_the_heat_is_carried_by_relaxation_times_at_300_K": {"frequency_THz": {"pure": 5.4}, "free_path_nm": {"pure": 840}}, "mean_scattering_rates_of_phonons_at_300_K_per_ns": {"1.5 THz": {"by_their_mass_alone": 0.68, "in_the_pure_crystal": 3.5}, "2 THz": {"by_their_mass_alone": 2.9, "in_the_pure_crystal": 7.3}, "3 THz": {"by_their_mass_alone": 48, "in_the_pure_crystal": 6.9}, "4 THz": {"by_their_mass_alone": 96, "in_the_pure_crystal": 4.9}, "6 THz": {"by_their_mass_alone": 31, "in_the_pure_crystal": 4.0}, "8 THz": {"by_their_mass_alone": 41, "in_the_pure_crystal": 11}}}, "lowest_resonance": {"frequency_THz": 2.8}, "the_guest's_neighbours": [{"to": "4 As", "distance_Å": 2.43, "stretching_constant_eV_per_Å2": 13.4}], "B's_neighbours_in_the_pure_crystal": [{"to": "4 As", "distance_Å": 2.07, "stretching_constant_eV_per_Å2": 8.4}], "principal_stiffnesses_against_moving_that_atom_alone_eV_per_Å2": {"Sn": [18.8, 18.8, 18.8], "B in the pure crystal": [16.6, 16.6, 16.6]}}}, "structure": {"host": {"cell_in_Å": {"r²SCAN": {"a": 4.787}, "HSE06": {"a": 4.768}, "PBEsol": {"a": 4.778}}, "sites_in_r²SCAN": [["B", "4a", 0.0, 0.0, 0.0], ["As", "4c", 0.25, 0.25, 0.25]], "starting_structure": "a measured one from the Crystallography Open Database"}, "the_guest's_place_in_r²SCAN_as_fractions_of_the_cell": [0.999, 0.999, 0.0], "nearby_atoms_in_r²SCAN_in_Å_from_the_guest_with_x_along_a_and_y_in_the_plane_of_a_and_b": [["Sn", 0.0, 0.0, 0.0], ["As", 1.41, 1.41, 1.4], ["As", -1.4, -1.4, 1.4], ["As", -1.4, 1.41, -1.41], ["As", 1.41, -1.4, -1.41], ["B", -2.46, -2.46, 0.0], ["B", 0.0, -2.46, 2.46], ["B", -2.46, 0.0, 2.46], ["B", 2.46, 2.46, -0.01], ["B", -2.46, 0.0, -2.46], ["B", 0.01, 2.46, -2.46], ["B", 2.46, 0.0, 2.46], ["B", 2.46, -2.46, 0.0], ["B", 0.0, -2.46, -2.46], ["B", 2.46, 0.01, -2.46], ["B", -2.46, 2.46, 0.0], ["B", 0.0, 2.46, 2.46]]}, "notes": {"on all the methods": ["These values are for this defect alone, spread at random, with no clusters or precipitates. The higher concentrations may be far more than the crystal can dissolve.", "A charged defect comes with free carriers or with other defects that balance its charge, and their own scattering is left out, as is any heat that carriers conduct. For a shallow dopant, the free carriers can scatter more than the dopant does.", "Spin–orbit coupling is left out.", "In r²SCAN, the added resistivity at 1e20 per cm³ changes by 4.4% without the finest mesh of wavevectors, by relaxation times.", "In the small supercell, one k-point leaves a force of up to 0.16 eV/Å in r²SCAN on the structure that was relaxed with several. So the defect feels its periodic images strongly there, and the other methods' differences from r²SCAN are less sure.", "The pure crystal's own force constants and scattering rates were calculated once beforehand, in 80 core-hours, which the runs below leave out.", "VASP prints its BRMIX warning once in a charged cell's first, rough run, since that starts from neutral atoms' density. That one is harmless."]}, "run_times": ["r²SCAN relaxation in VASP, 2 runs (64 to 216 atoms): 168 to 479 s each on 32 vCPUs (AMD EPYC).", "r²SCAN relaxation in VASP (64 atoms): 57 s on 16 vCPUs (AMD EPYC).", "r²SCAN force constants in VASP (64 atoms): 481 s on 16 vCPUs (AMD EPYC).", "the change in the force constants, and the supercell's stability, 4 runs: 1 to 3 s each on 4 vCPUs (AMD EPYC, Intel Xeon).", "r²SCAN force constants in VASP, 2 runs (216 atoms): 1,160 to 1,505 s each on 32 vCPUs (AMD EPYC).", "the T-matrix, and the Boltzmann equation in phono3py, 3 runs: 272 to 299 s each on 16 vCPUs (AMD EPYC, Intel Xeon).", "the scattering's phase shifts, for any resonances, 3 runs: 80 to 106 s each on 16 vCPUs (AMD EPYC).", "HSE06 relaxation in VASP (64 atoms): 300 s on 16 vCPUs (AMD EPYC).", "HSE06 force constants in VASP (64 atoms): 1,107 s on 16 vCPUs (AMD EPYC).", "PBEsol relaxation in VASP (64 atoms): 58 s on 16 vCPUs (AMD EPYC).", "PBEsol force constants in VASP (64 atoms): 193 s on 16 vCPUs (AMD EPYC)."]}